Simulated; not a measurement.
{"formula": "Sr2InTaO6", "space_group": "C2/m", "property": "phonon spectrum", "method": {"name": "harmonic phonons by finite displacements in r²SCAN", "program": "Our DFT code for the forces and phonopy 4.13 for the interpolation, with our own scripts for the force constants and sums", "known_error": "In our tests of r²SCAN, 11 of 136 crystals with a measured structure had an imaginary mode, and in 7 crystals whose lowest mode was at 20i to 73i cm⁻¹, VASP's lay within 9 cm⁻¹ of it."}, "notes": ["The force constants are from frozen waves at 6 distinct wavevectors, on a superlattice that is at least 11 Å across.", "The LO–TO splitting is from Born charges and ε∞ found by perturbation theory in our DFT code with r²SCAN.", "The zone's boundary is listed only where a wave doubles the cell.", "The dispersion's lines are in the reciprocal axes of the conventional cell, and run from Γ up to the wave that doubles the primitive cell. A point with * is interpolated, which is least sure for the lowest branches, and can make a real mode imaginary. At ζ = 0 the longitudinal modes have their shift for that direction.", "A negative frequency is an imaginary one.", "Wavevectors q are in the reciprocal axes of the conventional cell.", "The values leave out spin–orbit coupling.", "The remaining notes are on the crystal's structure and ground state.", "In a wide-gap oxide of Ti, V, Nb, Ta, Mo or W, the gap in r²SCAN is typically 0 to 15% below the measured edge of absorption, by our tests."], "caution": "Some of these results are doubtful; see the notes after them.", "values": {"has_imaginary_modes": true, "most_imaginary_frequency_cm-1": -67, "most_imaginary_at": "q = (1, 0, 0)", "highest_frequency_cm-1": 823, "optical_frequencies_at_gamma_cm-1": [73, 79, 103, 133, 133, 137, 148, 156, 194, 204, 217, 222, 240, 256, 260, 271, 280, 323, 393, 406, 428, 568, 574, 579, 581, 607, 823], "frequencies_at_zone_boundary_cm-1": {"q = (1, 0, 0)": [-67, 74, 82, 104, 108, 119, 122, 131, 142, 152, 185, 193, 205, 240, 240, 271, 275, 291, 331, 334, 374, 381, 431, 444, 572, 575, 577, 601, 727, 807], "q = (0, 0, 1/2)": [60, 78, 85, 86, 105, 112, 121, 138, 162, 171, 177, 189, 198, 211, 220, 239, 258, 286, 313, 330, 363, 381, 432, 463, 512, 520, 622, 626, 749, 815], "q = (1, 0, 1/2)": [64, 77, 87, 96, 103, 109, 115, 127, 169, 174, 183, 183, 194, 208, 222, 266, 266, 278, 303, 326, 364, 391, 441, 450, 511, 515, 620, 627, 752, 815], "q = (1/2, 1/2, 0)": [67, 71, 87, 100, 107, 123, 142, 146, 168, 172, 177, 196, 216, 222, 230, 257, 258, 266, 319, 346, 368, 399, 406, 430, 509, 527, 620, 636, 749, 812], "q = (1/2, 1/2, 1/2)": [78, 85, 94, 103, 108, 111, 115, 124, 128, 171, 190, 203, 219, 225, 242, 253, 261, 305, 342, 346, 353, 356, 437, 445, 573, 574, 584, 591, 738, 802]}, "dispersion_cm-1": {"(ζ, 0, 0)": {"ζ = 0": [0, 0, 0, 73, 79, 103, 133, 137, 146, 148, 156, 194, 217, 222, 235, 240, 256, 260, 276, 322, 393, 406, 414, 428, 568, 574, 581, 607, 725, 823], "ζ = 1/2*": [-56, 60, 89, 94, 106, 116, 133, 135, 138, 148, 163, 188, 210, 232, 238, 260, 272, 275, 280, 332, 378, 413, 422, 427, 556, 570, 580, 599, 735, 818], "ζ = 1": [-67, 74, 82, 104, 108, 119, 122, 131, 142, 152, 185, 193, 205, 240, 240, 271, 275, 291, 331, 334, 374, 381, 431, 444, 572, 575, 577, 601, 727, 807]}, "(0, ζ, 0)": {"ζ = 0": [0, 0, 0, 73, 79, 133, 133, 136, 137, 148, 156, 204, 204, 222, 228, 240, 257, 271, 280, 323, 393, 395, 406, 428, 568, 574, 579, 607, 731, 823], "ζ = 1/2*": [66, 73, 93, 102, 112, 114, 138, 142, 147, 163, 189, 204, 212, 226, 251, 259, 266, 274, 294, 340, 362, 400, 416, 430, 527, 565, 571, 642, 748, 810], "ζ = 1": [-67, 74, 82, 104, 108, 119, 122, 131, 142, 152, 185, 193, 205, 240, 240, 271, 275, 291, 331, 334, 374, 381, 431, 444, 572, 575, 577, 601, 727, 807]}, "(0, 0, ζ)": {"ζ = 0": [0, 0, 0, 73, 79, 103, 133, 136, 137, 148, 159, 194, 208, 217, 233, 240, 256, 260, 271, 314, 393, 406, 428, 439, 568, 574, 581, 592, 735, 823], "ζ = 1/4*": [33, 56, 88, 103, 108, 119, 123, 124, 133, 141, 149, 196, 205, 222, 223, 248, 258, 277, 280, 317, 383, 397, 428, 453, 536, 537, 609, 616, 740, 821], "ζ = 1/2": [60, 78, 85, 86, 105, 112, 121, 138, 162, 171, 177, 189, 198, 211, 220, 239, 258, 286, 313, 330, 363, 381, 432, 463, 512, 520, 622, 626, 749, 815]}}, "density_of_states": {"bin_width_cm-1": 50, "percent_of_modes": [1, 12, 16, 11, 10, 10, 7, 6, 7, 0, 4, 5, 4, 0, 3, 0, 3], "percent_imaginary": 0.3}, "mean_frequency_cm-1": null, "zero_point_energy_meV_per_atom": null, "vibrational_entropy_J_per_K_mol_atoms": null, "isochoric_heat_capacity_J_per_K_mol_atoms": null}, "structure": {"cell": {"a": 9.923, "b": 5.746, "c": 5.785, "beta": 125.39}, "sites": [["Sr", "4i", 0.2495, 0, 0.7412], ["In", "2a", 0, 0, 0], ["Ta", "2d", 0, 0.5, 0.5], ["O", "4i", 0.261, 0, 0.1848], ["O", "8j", 0.0415, 0.2585, 0.3029]], "relaxed_in": "r²SCAN", "starting_structure": "a calculated one from the Materials Project"}, "ground_state": {"method": "r²SCAN", "program": "our DFT code", "energy_above_hull_meV_per_atom": 0, "magnetic_order": "none"}, "notes_on_the_results": {"notes": ["There are imaginary modes at 1 of the 6 wavevectors that were calculated. The lowest calculated mode is 67i cm⁻¹ at the zone-boundary point q = (1, 0, 0). It has 56% of its kinetic energy on O and 44% on Sr. O moves furthest. So the crystal would distort at 0 K, unless zero-point motion prevents it. Heat can make such a structure stable, which harmonic phonons can't show.", "The optical frequencies at Γ are without the shift of the longitudinal modes, which takes none above the highest.", "The sums over the modes don't count as values, since they need every mode to be real. With every imaginary mode, which is 0.3% of all, taken as a real one of the same size, the sums over the zone give a mean frequency of 303 cm⁻¹, a zero-point energy of 56.3 meV per atom, and at 298 K an entropy of 24.1 and a heat capacity of 20.3 J/(K·mol of atoms). The lowest gap in the spectrum runs from 463 to 509 cm⁻¹."]}, "run_times": {"this_property": ["Our DFT code, r²SCAN single point, 85 runs: from 8 s (10 atoms, 4×4×4 k-mesh) to 33 s (20 atoms, 32 k-points) on 4 vCPUs (AMD EPYC), summing to 25 min.", "Our DFT code, r²SCAN DFPT permittivity and Born charges with their ground state (10 atoms, 4×4×4 k-mesh, further k-points of its own for the field's response): 10 s on 16 vCPUs (AMD EPYC).", "phonopy, phonon spectrum and thermal properties from given force constants (10 atoms): 4 s on 4 vCPUs (Intel Xeon).", "phonopy, phonon density of states from given force constants (10 atoms): 2 s on 4 vCPUs (Intel Xeon).", "phonopy, phonon dispersion from given force constants (10 atoms): 1 s on 4 vCPUs (Intel Xeon).", "Together these used 1.7 vCPU-hours."]}}